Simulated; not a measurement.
{"formula": "Sr2Zn4InGa3", "space_group": "P-4m2", "property": "orbital make-up of the electronic states", "method": {"name": "r²SCAN, with Löwdin's projections of the states", "program": "our DFT code", "known_error": "In our tests on 61 crystals, our DFT code and VASP agreed within 0.05 eV on a centre and 1 point on a share nine times in ten, but another choice of orbitals often changes a share by 10 to 60% of itself, and typically moves a centre by 0.1 eV, or by 0.3 for an early metal's d and 0.7 for a metal's p."}, "notes": ["Our DFT code projects the states on free atoms' orbitals, made orthogonal by Löwdin's method, and our own script averages over energy, so counts and shares are approximate.", "A shell's centre is the mean energy of the middle 80% of its filled states, over all its element's atoms, and its marks are the means around their 10% and 90% points. Its count includes its share of the bonds, so a formally empty shell has one too.", "In our tests against measurement (in arXiv:1505.05245 and arXiv:2007.11150), r²SCAN put the d states of Zn and Cd 1.6 to 3.2 eV too high.", "Energies are from the Fermi level, and states are counted down to −17 eV. A shell may have gaps between its marks, so its centre is a mean and needn't be a level. Weight in a distant band can pull a mark far out, and the centre too.", "Densities of states are of both spins, and are converged to about 5%, except beside narrow peaks and in dips. Those at the Fermi level are averaged over about 0.1 eV, so beside a steep edge they take in its tail.", "The rest of the states lies in shells that aren't named, such as most elements' outer s, or in no orbital, as between the atoms. Most metals' empty p shells aren't projected on, so their neighbours' counts and shares take in part of that weight.", "The empty d shell of Sr is projected on for the shares, and not for the counts.", "The d shell of Sr is wide enough to take in part of the neighbours' states, so its weight at the Fermi level can be too high.", "These states are calculated without spin–orbit coupling, which would split In 5p."], "values": {"filled_shells": {"Zn 3d": {"electrons_per_atom": 10.0, "centre_eV": -7.44, "lower_mark_eV": -7.7, "upper_mark_eV": -7.1}, "In 5s": {"electrons_per_atom": 1.4, "centre_eV": -5.58, "lower_mark_eV": -8.9, "upper_mark_eV": -1.8}, "In 5p": {"electrons_per_atom": 2.7, "centre_eV": -2.85, "lower_mark_eV": -7.5, "upper_mark_eV": -0.5}, "Ga 4s": {"electrons_per_atom": 1.5, "centre_eV": -6.19, "lower_mark_eV": -8.7, "upper_mark_eV": -2.2}, "Ga 4p": {"electrons_per_atom": 3.2, "centre_eV": -2.28, "lower_mark_eV": -6.1, "upper_mark_eV": -0.4}}, "states_at_the_fermi_level_per_eV_per_atom": 0.36, "mean_states_per_eV_per_atom_in_ranges_from_the_fermi_level": {"−1.5 to 0 eV": 0.47, "−0.3 to 0 eV": 0.38, "0 to 0.3 eV": 0.31, "0 to 1.5 eV": 0.26}, "shares_at_the_fermi_level_percent": {"Ga 4p": 45, "Sr 4d": 25, "In 5p": 11, "Ga 4s": 3, "In 5s": 2, "Zn 3d": 2, "the rest": 12}, "states_at_the_fermi_level_per_eV_per_atom_of_its_element": {"Sr 4d": 0.45, "Zn 3d": 0.014, "In 5s": 0.062, "In 5p": 0.38, "Ga 4s": 0.04, "Ga 4p": 0.53}}, "structure": {"cell": {"a": 4.38, "c": 10.951}, "sites": [["Sr", "2g", 0, 0.5, 0.2404], ["Zn", "1a", 0, 0, 0], ["Zn", "1b", 0.5, 0.5, 0], ["Zn", "2g", 0, 0.5, 0.6449], ["In", "1c", 0.5, 0.5, 0.5], ["Ga", "1d", 0, 0, 0.5], ["Ga", "2g", 0, 0.5, 0.874]], "relaxed_in": "r²SCAN", "starting_structure": "a calculated one from the Alexandria database"}, "ground_state": {"method": "r²SCAN", "program": "our DFT code", "energy_above_hull_meV_per_atom": 25, "magnetic_order": "none"}, "notes_on_the_results": {"notes": ["Within 1.5 eV of the Fermi level the density of states, per eV and atom and averaged over about 0.1 eV, is highest (0.55) at −1.10 eV. It stays above half of that from −2.83 to +0.68 eV, which reaches beyond those 1.5 eV. Within 1.5 eV of the Fermi level it is lowest (0.15) at the upper end of that range."]}, "run_times": {"this_property": ["Our DFT code, r²SCAN single point with density of states, 2 runs (10 atoms, 256 k-points, 1,350-point k-mesh for the density of states): 29 to 32 s each on 16 vCPUs (AMD EPYC).", "Of these, the runs added for the analysis of the shells (methods run: r²SCAN) used 7.7 vCPU-minutes.", "Of these, the runs added for the analysis of the Fermi level (methods run: r²SCAN) used 8.5 vCPU-minutes.", "A calculation may also rest on runs that weren't added for it."]}}